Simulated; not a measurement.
{"formula": "SrGeSe3", "space_group": "C2/m", "property": "Bader charges", "method": {"name": "r²SCAN+rVV10, with Bader's analysis of the density", "program": "our DFT code", "known_error": "In our tests on over 100 crystals, our DFT code's and VASP's mean charges of an element differed by 0.01 e in the median, and by about 0.3 e at most, in perchlorates, where our DFT code's match a calculation with all the electrons."}, "notes": ["Sites are numbered by element in the order of the structure's list, and are given only where an element's atoms differ by 0.05 e or more.", "A Bader charge is not an oxidation state: in a salt it's usually smaller, and in an alloy it also counts how the atoms share the space.", "Our own script averages the atoms' charges, and gives any maximum of the density on a bond between two like atoms of a non-metal or metalloid to those atoms.", "The remaining notes are on the crystal's structure and ground state.", "The gap in r²SCAN+rVV10 is typically 20 to 30% too narrow, by our tests."], "values": {"mean_charges_e": {"Sr": 1.56, "Ge": 1.05, "Se": -0.87}, "charges_of_unlike_sites_e": {"Se1": -0.71, "Se2": -0.94}, "mean_basin_volumes_Å3": {"Sr": 20.6, "Ge": 15.4, "Se": 33.8}}, "structure": {"cell": {"a": 12.201, "b": 9.441, "c": 4.78, "beta": 92.18}, "sites": [["Sr", "4i", 0.2093, 0, 0.7664], ["Ge", "4g", 0, 0.3249, 0], ["Se", "4i", 0.3961, 0, 0.247], ["Se", "8j", 0.1356, 0.2067, 0.2558]], "relaxed_in": "r²SCAN+rVV10", "starting_structure": "a calculated one from the Alexandria database"}, "ground_state": {"method": "r²SCAN+rVV10", "program": "our DFT code", "energy_above_hull_meV_per_atom": 63, "magnetic_order": "none"}, "run_times": {"this_property": ["Our DFT code, r²SCAN+rVV10 single point with Bader charges (10 atoms, 147 k-points): 11 s on 16 vCPUs (AMD EPYC)."]}}